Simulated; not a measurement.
{"formula": "ThCo2Si2", "space_group": "I4/mmm", "property": "magnetocrystalline anisotropy and orbital moments", "method": {"name": "r²SCAN with spin–orbit coupling, in the projected form, by second variation, summed by tetrahedra", "program": "dft", "known_error": "On 20 ferromagnetic metals in our tests, given their measured structures and orders, it had the measured easy direction for 16 and the anisotropy constant within a factor of two for 10, but another order can reverse its sign. r²SCAN has no unique form for spins that can tilt. On 60 random magnets with small cells, in the DFT code but with smearing, older PAW data and coarser k-meshes, the spin–orbit part in its multicollinear form, which we trust less, differed from the projected form's by a median of 21%, and had the other sign for 6. In the projected form, second variation came within 10% of self-consistent runs for 56 of the 58 of those that had both."}, "notes": ["With so heavy an element, second variation can be a third off a self-consistent result.", "The anisotropy is for 0 K, and includes the dipolar energy. We haven't tested the orbital moments against measurements.", "The remaining notes are on the crystal's structure and ground state.", "r²SCAN can give a metal moments that are too large, or that the real one lacks, and can choose the wrong order."], "caution": "The crystal's structure or ground state is in some doubt; see the notes after the results.", "values": {"anisotropy_constant_MJ_per_m3": -3.35, "anisotropy_energy_meV_per_magnetic_atom": -0.82, "easy_plane_at_right_angles_to": "c", "direction_is_clear_of_the_k_point_error": true, "field_that_turns_it_out_of_the_plane_T": 39, "spin_magnetisation_T": 0.21, "orbital_moments_μB": {"spins along c": {"Th": -0.002, "Co": 0.037, "Si": -0.001}, "spins along a": {"Th": -0.013, "Co": 0.042, "Si": -0.002}}}, "structure": {"cell": {"a": 4.062, "c": 9.482}, "sites": [["Th", "2a", 0, 0, 0], ["Co", "4d", 0, 0.5, 0.25], ["Si", "4e", 0, 0, 0.364]], "relaxed_in": "r²SCAN", "starting_structure": "a calculated one from the Materials Project"}, "ground_state": {"method": "r²SCAN", "program": "dft", "energy_above_hull_meV_per_atom": 0, "magnetic_order": "ferromagnetic"}, "notes_on_the_results": {"notes": ["Spin–orbit coupling is added to the collinear state by second variation. In r²SCAN the spin moments within atomic spheres are Th −0.04, Co 0.83 μB.", "The spins lie in the plane at right angles to c. Along c they cost 0.82 meV per magnetic atom more, so K = −3.35 MJ/m³, to within about 0.13 from the k-points and how they are summed.", "In meV per magnetic atom, the energy along a less that along c is made of −0.80 from spin–orbit coupling in second variation with smearing, −0.02 from removing the smearing and +0.00 from the dipolar fields between the atoms (without a sample's shape). Half the change in each element's spin–orbit energy is Th −0.58, Co −0.27, Si +0.01. That splits what two elements cause together equally between them, and would add up to the first part if second order were exact.", "Orbital moments are means over a site's atoms, projected on orthogonalised (Löwdin) atomic orbitals, in second variation, and positive where parallel to the atom's spin.", "As a magnet it has no easy axis, and so no magnetic hardness.", "The dipolar part is summed over the spin density of the run without spin–orbit coupling. It leaves out each atom's field on itself, taking an atom to be all the points that lie nearest to it.", "In its projected form, r²SCAN sees the spin density only along the direction that is being tested, so a tilt of the spins away from that direction has no exchange field.", "The finest k-mesh has 13,824 points. The directions' energies are summed on it by tetrahedra, which have no smearing but converge more slowly with the k-mesh. The density, the spin and orbital moments and the elements' shares have a Gaussian smearing of 0.1 eV. The PAW data and the cutoff, of 561 eV, are the defaults of the DFT code.", "The remaining notes are on the crystal's structure and ground state.", "Learned potentials relaxed some other structures of this formula and put them higher, and DFT didn't calculate them, so one may still be lower."]}, "run_times": {"this_property": ["r²SCAN single point (5 atoms, 512 k-points, spin-polarised): 16 s on 4 vCPUs (Intel Xeon).", "NumPy and SciPy, dipolar sum over the spin density: 3 s on 4 vCPUs (Intel Xeon).", "r²SCAN single point with force-theorem magnetic anisotropy, continued from the converged state, 3 runs (5 atoms, 512 k-points, spin-polarised): from 37 s to 3.2 min (13,824-point k-mesh for the non-self-consistent bands) on 4 vCPUs (Intel Xeon), summing to 5.6 min.", "Together these used 24 vCPU-minutes."]}}